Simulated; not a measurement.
{"formula": "CrFeB", "space_group": "Pnma", "property": "Mössbauer parameters", "of": {"nucleus": "57Fe"}, "method": {"name": "r²SCAN", "program": "dft", "known_error": ""}, "notes": ["The parameters are for atoms at rest. Velocities are for the γ ray of 14.41 keV. The splitting has the sign of eQVzz, for the excited level's tabulated quadrupole moment Q of +160 mb (Stone, IAEA, INDC(NDS)-0833, 2021).", "The isomer shift is against α-iron, at room temperature, from the density at the nucleus by a straight line that is fitted to the measured shifts of 37 sites. A negative field opposes the moment. The field's orbital and dipolar parts are left out. It isn't given as a value for a metal that is under two thirds Fe or has a platinum metal, since in our tests it was 8 to 20 T too small in FeNi, FePt and FeRh, so a small one can even have the wrong sign.", "The gradients are those of the magnetic state, whose order, uneven filling of the orbitals or slight distortion can give a site a gradient or an asymmetry that the structure's symmetry forbids.", "The remaining notes are on the crystal's structure and ground state.", "r²SCAN puts the magnetic metals Cr, Fe and Co too low in energy beside many of their compounds, so one that has been made can seem unstable, most of all where that element is among its competing phases.", "r²SCAN can give a metal moments that are too large, or that the real one lacks, and can choose the wrong order."], "values": {"sites": {"Fe": {"isomer_shift_mm_per_s": -0.14, "quadrupole_splitting_mm_per_s": 0.27, "Vzz_1e21_V_per_m2": 1.58, "asymmetry": 0.5, "Vzz_axis": "along b", "contact_hyperfine_field_T": null, "spin_moment_in_atomic_sphere_μB": 1.98}}}, "structure": {"cell": {"a": 5.586, "b": 2.944, "c": 6.778}, "sites": [["Cr", "4c", 0.026, 0.25, 0.1723], ["Fe", "4c", 0.1488, 0.25, 0.5574], ["B", "4c", 0.2632, 0.25, 0.8584]], "relaxed_in": "r²SCAN", "starting_structure": "a guess, made by putting other elements into another crystal's structure, and relaxing or resizing it with learned potentials"}, "ground_state": {"method": "r²SCAN", "program": "dft", "energy_above_hull_meV_per_atom": 125, "magnetic_order": "ferromagnetic"}, "notes_on_the_results": {"notes": ["At Fe the calculation gives a contact hyperfine field of −10.2 T.", "By Löwdin's projections, Fe's d orbitals hold 6.73 electrons, and dxy + dx²−y² − (dxz + dyz)/2 − dz² is −0.03, with z along the axis of Vzz. These counts move charge from anions to cations, so they compare only between sites with like neighbours, and to about 0.03 electron. A positive imbalance makes Vzz more positive, but uneven p orbitals, which aren't counted, often outweigh it.", "The remaining notes are on the crystal's structure and ground state.", "Another structure of this formula, one from OQMD in space group Ima2, lies 10 meV per atom below the crystal."]}, "run_times": {"this_property": ["r²SCAN single point with electric field gradients, 2 runs (12 atoms, spin-polarised): 26 s (840 k-points) and 52 s (1,680 k-points) on 16 vCPUs (AMD EPYC).", "r²SCAN single point (12 atoms, 840 k-points, spin-polarised): 39 s on 16 vCPUs (AMD EPYC).", "Together these used 31 vCPU-minutes."]}}